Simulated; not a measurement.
{"formula": "K3PaSn2S6", "space_group": "C2/m", "property": "point defect", "of": {"defect": "F on S's site", "site": ["S", "8j", 0.2228, 0.3454, 0.7049]}, "method": {"name": "r²SCAN+rVV10 supercell at one k-point, searched from several starting structures in PBEsol, corrected for its size, and set against HSE06's band edges", "program": "VASP 6.6.1, with our DFT code for the band edges and the permittivity, and pydefect 0.10.1 for the correction"}, "notes": ["Charges from +1 to −3 were calculated, in a supercell of 48 atoms whose images lie 11.2 Å apart. There, at one mean-value k-point, away from Γ, VASP relaxed 20 defect structures with PBEsol, and then, with r²SCAN+rVV10, the best at each charge that the defect held. A relaxation stops, often at its first step in the second functional, once it is predicted to gain under 4 meV more in the first or 8 meV in the second, and that gain is counted. One that runs out of steps may have up to 50 meV left. The size correction (after Kumagai and Oba) uses a static permittivity of 7 to 42 by axis. Of two sites it is on the one that is lowest at a charge of +1, by 0.07 eV in PBEsol. Its other charges were started only there, and on another site its levels may differ.", "Only the nearest neighbours are listed, so longer bonds may be left out.", "The remaining notes are on the crystal's structure and ground state.", "Few compounds of Pa have been made, so a missing competing phase is likelier than usual.", "The gap in r²SCAN+rVV10 is typically 20 to 30% too narrow, by our tests.", "With spin–orbit coupling a gap in r²SCAN+rVV10 is usually too narrow, so it needn't be nearer the real one than the gap without."], "caution": "Some of these results are doubtful; see the notes after them.", "structure": {"cell": {"a": 7.24, "b": 12.52, "c": 7.479, "beta": 108.74}, "sites": [["K", "2a", 0, 0, 0], ["K", "4g", 0, 0.3246, 0], ["Pa", "2d", 0, 0.5, 0.5], ["Sn", "4h", 0, 0.1653, 0.5], ["S", "4i", 0.2609, 0, 0.7071], ["S", "8j", 0.2228, 0.3454, 0.7049]], "relaxed_in": "r²SCAN+rVV10", "starting_structure": "a calculated one from the Alexandria database"}, "values": {"stable_charges": null, "transition_levels": null, "formation_energy_with_fermi_level_at_valence_band_top_eV": null, "formation_energy_with_fermi_level_in_mid_gap_eV": null}, "ground_state": {"method": "r²SCAN+rVV10", "program": "our DFT code", "energy_above_hull_meV_per_atom": 0, "magnetic_order": "none"}, "notes_on_the_results": {"notes": ["The band edges are HSE06's, by our DFT code, 2.1 eV apart. Aligned by the mean electrostatic potential, HSE06's valence-band top lies 0.19 eV below r²SCAN+rVV10's, and its conduction-band bottom 0.59 eV above r²SCAN+rVV10's, whose gap is 1.28 eV with the supercell's settings. These values leave out spin–orbit coupling, which narrows the ground state's gap by 0.16 eV. Unless it is said below, a deep level stays put while those edges move, so its depth changes by that edge's shift.", "The defect's levels aren't settled, since at a charge of 0 and −1 a run didn't finish or didn't settle.", "The study goes on without counting those runs of the defect, so none of the numbers below is settled. As the Fermi level rises through the gap, the defect's charge goes from +1 to 0. (+1/0) lies 1.11 eV above the valence-band top and 0.95 eV below the conduction-band bottom. But one of the defect's orbitals is on the border between those that move with their band edge and those that don't, which leaves its acceptor level (between 1.65 and 2.06 eV above the valence-band top) unsettled. A missing state could only deepen the donor level.", "At a charge of +1, it has 1 Pa at 2.18 Å and 2 K at 2.78 Å, where S had 1 Pa at 2.67 Å, 2 Sn at 2.90 Å and 3 K at 3.13 to 3.25 Å (of which 1 K is now 3.79 Å away and 2 Sn are now 3.45 Å away), and lies 0.7 Å off the site. At a charge of 0, with one unpaired electron and 86% of the atoms' spin on one Pa, it has 1 Pa at 2.23 Å and 2 K at 2.72 Å, where S had 1 Pa at 2.67 Å, 2 Sn at 2.90 Å and 3 K at 3.13 to 3.25 Å (of which 1 K is now 3.67 Å away and 2 Sn are now 3.44 Å away), and lies 0.7 Å off the site.", "Formation energy, not settled: 0.79 eV with the Fermi level in mid-gap (−0.24 eV at the valence-band top and 0.87 eV at the conduction-band bottom), under the conditions of growth that favour the defect most, with chemical potentials, counted from the elements at 0 K, of −4.31 eV for F and −1.06 eV for S, in equilibrium with elemental Sn, solid K₃PaS₄ (structure by analogy) and solid K₃PaF₈ (structure by analogy). Where the energy is below zero, the defect would form until it had moved the Fermi level.", "At a charge of 0 the defect can capture a hole from the valence-band top, which frees 1.11 eV. Its luminescence isn't settled, since its levels aren't, so these numbers are only for information. The atoms then move, by 2.2 amu^½ Å in mass-weighted distance, and give 0.47 eV to phonons, so the emission peaks at 0.63 eV. Of that relaxation, 0.19 eV is the correction for the cell's size, mostly for the ions' polarisation beyond it. The motion and its forces are only those within the cell. By the forces that set off that motion, the phonons' mean energy is 35 meV, and so the Huang–Rhys factor is 14. That makes the band 0.30 eV wide at half its height in the cold, and 0.40 eV at 300 K. The two states' parabolas cross 0.21 eV up, which is the classical barrier to capture without light. Any error in HSE06's gap passes into these energies.", "At a charge of 0 and −1 at least one starting structure didn't settle, or rearranged the whole cell, and is left out. Much of the conduction-band bottom lies on Pa, whose 5f levels r²SCAN+rVV10 misplaces, so the defect's levels are less sure than usual.", "These further numbers aren't settled. A state at a charge of −2 isn't counted, since a carrier is too loosely held for this method to be trusted on its energy. If it is counted, then by r²SCAN+rVV10's own states, at +1, 0, −1, −2 and −3, (0/−2) lies 0.11 eV below the conduction-band bottom. A carrier in a wide orbital is counted from its band edge there, and moves with it from r²SCAN to HSE06. The energy of so spread an electron depends on the cell. At its one k-point, the perfect crystal's lowest empty level lies 0.03 eV above the conduction-band bottom."], "on_the_method": {"known_error": "Twenty donors' levels were 0.15 eV from measured ones on average, but the seven deeper than 0.1 eV were 0.4 off and the worst 1.4; formation energies were 0.5 eV off for Schottky and Frenkel pairs, nearly all in halides, and a like calculation of neutral oxygen vacancies was 0.8 eV off."}}, "run_times": {"this_property": ["Our DFT code, r²SCAN single point, 2 runs (12 atoms): 7 s (30 k-points) and 18 s (5×5×5 k-mesh) on 4 vCPUs (AMD EPYC).", "Our DFT code, r²SCAN single point with band energies, 2 runs (12 atoms, 30 k-points): 7 s (bands at 56 k-points) and 9 s (bands at 77 k-points) on 16 vCPUs (AMD EPYC).", "Our DFT code, r²SCAN single point with band energies (12 atoms, 63 k-points, bands at 4 k-points): 15 s on 4 vCPUs (AMD EPYC).", "Our DFT code, HSE06 single point with band energies (12 atoms, 60 k-points, bands at 4 k-points): 3.3 min on 16 vCPUs (Intel Xeon).", "Our DFT code, r²SCAN DFPT Γ-point phonons, permittivity and Born charges with their ground state (12 atoms, 84 k-points, 128-point k-mesh for the field's response in a reduced basis, 1,152-point k-mesh for the sum of the electric susceptibility): 14 min on 16 vCPUs (AMD EPYC).", "pydefect, finite-size charge corrections, 22 runs: 2 to 3 s each on 4 vCPUs (AMD EPYC), summing to 55 s.", "Its runs, timed or not, include those on the perfect crystal, and any on an element, but not those behind its hull of competing phases."]}}